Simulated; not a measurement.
{"formula": "Sr3YbIrO6", "space_group": "R-3c", "property": "effective masses", "method": {"name": "r²SCAN without spin–orbit coupling or phonons, as the bare bands' conductivity masses, averaged over each edge's carriers at 300 K", "program": "The DFT code and BoltzTraP2 26.3.1"}, "notes": ["A carrier's mass is the harmonic mean over directions.", "The distance to the next band is the least at one k-point, among the states within 0.1 eV of the edge.", "Spin–orbit coupling on its heavy atoms can change the masses markedly.", "The moments are held in their order, which a real crystal may have lost at 300 K. Another order, even of nearly the same energy, can halve or double a heavy mass.", "Values are capped at 50 mₑ. A heavier mass is only rough, and the interpolation's noise can make it far too light.", "Coordinates of k are in the reciprocal axes of the conventional cell.", "The remaining notes are on the crystal's structure and ground state.", "r²SCAN binds trivalent Yb too weakly, by about 0.6 eV for each Yb atom beyond its usual error, and divalent YbCl₂ by 0.4, in our tests against measurement. It also puts Yb's filled 4f levels too high, which narrows the gap of a compound of divalent Yb or closes it.", "Beside the open 4f shell of trivalent Ce, Eu or Yb, the gap in r²SCAN usually opens at the 4f levels, and was 4 to 8 times too narrow in our tests on five oxides.", "r²SCAN can choose the wrong magnetic order, or give one to a crystal that really has none."], "caution": "Some of these results are doubtful; see the notes after them.", "values": {"electron_mass_mₑ": 11, "electron_masses_by_direction_mₑ": {"in the ab plane": "over 50", "along c": 3.8}, "electron_density_of_states_mass_mₑ": 20, "effective_density_of_conduction_states_at_300_K_per_cm3": 2.2e+21, "conduction_bottom_at": "zone-boundary point k = (0, 1, 0.5)", "distance_to_the_next_conduction_band_of_its_spin_eV": 2.51, "hole_mass_mₑ": 5.1, "hole_masses_by_direction_mₑ": {"in the ab plane": 4.3, "along c": 7.8}, "hole_density_of_states_mass_mₑ": 11, "effective_density_of_valence_states_at_300_K_per_cm3": 9.4e+20, "valence_top_at": "zone-boundary point k = (0.5, 0.5, 0)", "distance_to_the_next_valence_band_of_its_spin_eV": 0.0}, "structure": {"cell": {"a": 9.756, "c": 11.337}, "sites": [["Sr", "18e", 0.3684, 0, 0.25], ["Yb", "6a", 0, 0, 0.25], ["Ir", "6b", 0, 0, 0], ["O", "36f", 0.0225, 0.1784, 0.3867]], "relaxed_in": "r²SCAN", "starting_structure": "a guess, made by putting other elements into another crystal's structure, and relaxing or resizing it with learned potentials"}, "ground_state": {"method": "r²SCAN", "program": "dft", "energy_above_hull_meV_per_atom": 0, "magnetic_order": "antiferromagnetic", "kind_of_order_is_decided_in_this_method": false}, "notes_on_the_results": {"notes": ["Electrons, whose edge lies at the zone-boundary point k = (0, 1, 0.5): 140 mₑ in the ab plane and 3.78 along c, with a harmonic mean of 10.8. Their density-of-states mass, with all bands and valleys, is 19.8 mₑ. At the edge's own wavevector, the next band of its spin lies 3.03 eV higher. Among the states within 0.1 eV of the edge, that vertical distance falls to about 2.51 eV.", "HSE06 puts the conduction bottom at zone-boundary point k = (0.5, 0, 0.5), so the electrons' masses may differ from these.", "The gap of these bands, 0.41 eV, is well under HSE06's, 2.93, so their edges may be other states than the real ones, or have other shapes.", "The remaining notes are on the crystal's structure and ground state.", "The magnetic order is undecided, since the states that were compared may fill their orbitals differently."], "on_the_method": {"known_error": "We have no test on magnets or on bands as narrow as its electrons' and holes', whose masses depend strongly on the functional, and whose real carriers often hop as small polarons."}}, "run_times": {"this_property": ["r²SCAN single point with band energies, 6 runs (22 atoms, 128 k-points, spin-polarised): from 26 s (bands at 1 k-point) to 3.9 min (bands at 320 k-points) on 16 vCPUs (Intel Xeon), summing to 12 min.", "BoltzTraP2, band interpolation and Boltzmann transport (22 atoms, 14 bands, 208 irreducible k-points): 5 s on 4 vCPUs (AMD EPYC).", "Together these used 3.1 vCPU-hours."]}}